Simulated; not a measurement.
{"formula": "Sr2CaO3", "space_group": "P-3m1", "property": "point defect", "of": {"defect": "interstitial O"}, "method": {"name": "r²SCAN supercell at one k-point, searched from several starting structures in PBEsol, corrected for its size, and set against HSE06's band edges", "program": "VASP 6.6.1, with our DFT code for the band edges and the permittivity, and pydefect 0.10.1 for the correction"}, "notes": ["Charges from +2 to −2 were calculated, in a supercell of 54 atoms whose images lie 10.7 Å apart. There, at one mean-value k-point, away from Γ, VASP relaxed 16 defect structures with PBEsol, and then, with r²SCAN, the best at each charge that the defect held. A relaxation stops, often at its first step in the second functional, once it is predicted to gain under 4 meV more in the first or 8 meV in the second, and that gain is counted. One that runs out of steps may have up to 50 meV left. The size correction (after Kumagai and Oba) uses a static permittivity of 16.2 to 16.4 by axis.", "The remaining notes are on the crystal's structure and ground state.", "The gap in r²SCAN is typically 20 to 30% too narrow, by our tests."], "caution": "Some of these results are doubtful; see the notes after them.", "structure": {"cell": {"a": 3.561, "c": 8.746}, "sites": [["Sr", "2d", "1/3", "2/3", 0.327], ["Ca", "1a", 0, 0, 0], ["O", "1b", 0, 0, 0.5], ["O", "2d", "1/3", "2/3", 0.8459]], "relaxed_in": "r²SCAN", "starting_structure": "a calculated one from the Open Quantum Materials Database"}, "values": {"host_band_gap_eV": 4.87, "stable_charges": [1, 0, -2], "transition_levels": [{"charges": "+1/0", "above_valence_band_eV": 0.56, "below_conduction_band_eV": 4.31}, {"charges": "0/-2", "above_valence_band_eV": 3.04, "below_conduction_band_eV": 1.83}], "formation_energy_with_fermi_level_at_valence_band_top_eV": {"+1": 1.32, "0": 1.87, "-1": 5.19, "-2": 7.96}, "formation_energy_with_fermi_level_in_mid_gap_eV": 1.87, "growth_for_these_energies": {"favours_the_defect": "most", "chemical_potentials_from_elements_at_0_K_eV": {"O": -1.1}, "in_equilibrium_with": ["the phases into which the crystal would decompose, in its place", "O₂ gas at 1000 K and 1 bar"]}, "opposite_growth": {"chemical_potentials_from_elements_at_0_K_eV": {"O": -5.95}, "in_equilibrium_with": ["the phases into which the crystal would decompose, in its place", "elemental Sr", "solid SrO from the Materials Project"], "adds_to_formation_energy_eV": 4.85}, "unpaired_electrons": {"+1": 1, "0": 0, "-2": 0}, "capture_of_a_carrier": {"charge_before": -2, "captures": "hole", "zero_phonon_line_eV": 2.78, "relaxation_energy_eV": 1.27, "mean_phonon_energy_meV": 38, "huang_rhys_factor": 33.7, "classical_barrier_to_nonradiative_capture_eV": 0.45, "emission_peak_if_radiative_eV": 1.51, "emission_width_at_300_K_eV": 0.65}}, "ground_state": {"method": "r²SCAN", "program": "our DFT code", "energy_above_hull_meV_per_atom": 25, "magnetic_order": "none"}, "notes_on_the_results": {"notes": ["Aligned by the mean electrostatic potential, HSE06's valence-band top lies 0.74 eV below r²SCAN's, and its conduction-band bottom 0.32 eV above r²SCAN's, whose gap is 3.81 eV with the supercell's settings. Unless it is said below, a deep level stays put while those edges move, so its depth changes by that edge's shift.", "The level (0/−2) takes more than one electron at once (negative U), and there the charge −1 lies 0.27 eV higher.", "At a charge of −2, it has 1 Ca at 2.09 Å and 3 Sr at 2.20 Å. At a charge of 0, it has 1 O at 1.43 Å, and one O atom has moved 0.7 Å away from it. At a charge of +1, with one unpaired electron and 63% of the atoms' spin on three O, it has 1 O at 1.43 Å.", "These energies put the crystal 25 meV per atom above its competing phases of other formulas, which is within the functional's error, so it is taken as level with them, which narrows the chemical potentials' range or fixes them. From its element at 0 K, whatever else that would form, it costs 1.10 eV less.", "At a charge of −2 the defect can capture a hole from the valence-band top, which frees 2.78 eV. The atoms then move, by 3.6 amu^½ Å in mass-weighted distance, and give 1.27 eV to phonons, so the emission peaks at 1.51 eV. Of that relaxation, 0.46 eV is the correction for the cell's size, mostly for the ions' polarisation beyond it. The motion and its forces are only those within the cell. By the forces that set off that motion, the phonons' mean energy is 38 meV, and so the Huang–Rhys factor is 34. That makes the band 0.52 eV wide at half its height in the cold, and 0.65 eV at 300 K. The two states' parabolas cross 0.45 eV up, which is the classical barrier to capture without light. Any error in HSE06's gap passes into these energies. This capture is at the level (−1/−2), 2.78 eV above the valence-band top and 2.09 eV below the conduction-band bottom. That isn't among the levels above, since the state at a charge of −1 misses being stable by 0.27 eV where it comes nearest. In that state, with one unpaired electron and 89% of the atoms' spin on two O, it has 1 Ca at 2.10 Å, 1 O at 2.13 Å and 3 Sr at 2.22 to 2.45 Å. Stiff modes rule the phonons' mean energy, so the Huang–Rhys factor is a lower bound. The hole is taken from its band's edge, though by this method it first traps itself in this crystal, by 0.35 eV, which would lower the zero-phonon line by as much. In our tests in GaN, this method's emission peaks were 0.15 to 0.9 eV too low.", "With the Fermi level at the valence-band top, the formation energy is 2.45 eV at a charge of +2. By these runs that charge is never stable, and in a larger cell the defect may not keep it.", "O₂ is taken as no richer than at 1000 K and 1 bar, and all else is at 0 K. With the Fermi level less than 0.89 eV below the conduction-band bottom its energy is below zero, so it would form until it had pushed the Fermi level back.", "The level (+1/0) lies inside r²SCAN's own valence band, and would leave the gap if it moved with that edge to HSE06's. Each charge's spin was chosen at a k-point that splits degenerate levels, and in PBEsol unless another came close there, so a higher one may be the true one. Only its likeliest places were calculated, so a lower one may have been missed. Only the nearest neighbours are listed, so longer bonds may be left out. HSE06 often makes so wide a gap too narrow, by a few tenths of an eV or, in the widest, by over 2 eV, so levels may lie further from one edge or both than is given, and one just inside the true gap may be missed. The edges' error also passes into the formation energies of charged states, and of those with a shallow or localised carrier."], "on_the_method": {"known_error": "This sort of defect wasn't checked systematically, but donors' levels deeper than 0.1 eV were 0.4 eV from measured ones on average, and anion vacancies' 0.6 eV; formation energies were 0.5 eV off for Schottky and Frenkel pairs, nearly all in halides, and a like calculation of neutral oxygen vacancies was 0.8 eV off."}}, "run_times": {"this_property": ["Our DFT code, r²SCAN single point (6 atoms, 144 k-points): 5 s on 4 vCPUs (AMD EPYC).", "Our DFT code, HSE06 single point with band energies (6 atoms, 81 k-points, bands at 1 k-point): 13 s on 16 vCPUs (AMD EPYC).", "Our DFT code, r²SCAN single point with band energies (6 atoms, 243 k-points, bands at 4 k-points): 5 s on 4 vCPUs (AMD EPYC).", "Our DFT code, r²SCAN DFPT Γ-point phonons, permittivity and Born charges with their ground state (6 atoms, 144 k-points, further k-points of its own for the field's response): 26 s on 4 vCPUs (AMD EPYC).", "pydefect, finite-size charge corrections, 17 runs: 1 to 3 s each on 4 vCPUs (AMD EPYC), summing to 37 s.", "Its runs, timed or not, include those on the perfect crystal, and any on an element, but not those behind its hull of competing phases."]}}